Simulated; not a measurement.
{"series": "on several surfaces: AlHMe₂ monomer binds at X–H and loses H as H₂", "what_changes": "the surface", "about": "These values are gathered from the members' own records, and the series may have further members that aren't given here. A pair of members is compared in the methods that have both. The methods disagree on it if two put it in opposite orders, each by more than any stated margin, and it's otherwise too close to tell if one is within that margin. Signs are counted likewise. A percentage is null where the mean size is within the margin. Agreement between methods doesn't show that they're right.", "quantities": [{"quantity": "the barrier from the lowest earlier minimum on the surface to the saddle, in eV", "methods_and_checks": [{"for": ["Si(100)-(2×1), with one H on each dimer atom"], "about": "Plane-wave PAW DFT on slabs in VASP 6.6.1, with no zero-point terms. A learned potential proposed the structures, r²SCAN+rVV10 converged them, and any other method is a single point on those. This sort of step hasn't been checked against measurements. Where 17 of our saddles' energies from the gas were set against experiments, mostly for small molecules on silicon and metals, r²SCAN+rVV10 was off by 0.38 eV on average (70% of their mean size), and too low in 16. On the same structures the error was 0.30 eV (55%) in rev-vdW-DF2, 0.28 eV (51%) in RPBE. These checks, and any counts of repeated searches, are from calculations in our DFT code, another code. On our DFT code's structures for 81 cases, VASP's barriers and energies differed from that code's by a mean 0.016 eV in r²SCAN+rVV10 (1.4% of their mean size), by 0.009 eV or less in HSE06-D3(BJ) and RPBE (under 1%), and by 0.031 eV in rev-vdW-DF2 (3%). In the 38 quickest of 64 cases that were repeated whole, r²SCAN+rVV10's values differed by a median 0.013 eV (1%). But three of those searches ended with another path or site, and had values up to fourfold, or 1.5 eV, apart. RPBE has no dispersion term, so can put a state that dispersion binds, as it does a large adsorbed molecule, far too high. The methods' agreement is therefore also counted without it. A value “on a cluster” is a hybrid's on the slab, corrected to the named method on a cluster that is cut from it, and so isn't independent of that hybrid's."}, {"for": ["hydroxylated monoclinic HfO₂(-111), with 2.3 terminal OH and 2.3 bridging OH per nm²", "hydroxylated α-Al₂O₃(0001), with 15.3 bridging OH per nm²"], "about": "Plane-wave PAW DFT on slabs in VASP 6.6.1, with no zero-point terms. A learned potential proposed the structures, r²SCAN+rVV10 converged them, and any other method is a single point on those. This sort of step missed our check against measurements. Against 4 measured apparent activation energies, of silanes with silica's OH and of water with Al–CH₃, with zero-point terms added, r²SCAN+rVV10 was off by 0.27 eV on average (31% of their mean size), and too low in 2. On the same structures the error was 0.26 eV (30%) in HSE06-D3(BJ), 0.28 eV (33%) in rev-vdW-DF2, 0.48 eV (56%) in RPBE. Of 5 differences over 0.3 eV between those cases, r²SCAN+rVV10 had the right sign in 3, and was off by 0.45 eV (55%) on average. One reference was measured in supercritical CO₂, and one is our slope through two measured rates. No barrier of a metal precursor, or on a nitride, was checked. As a rough test of energies, one molecule's ligand exchanges in r²SCAN+rVV10 released this share of a whole cycle's measured heat, which includes the film's condensation: 72% for Al₂O₃. These checks, and any counts of repeated searches, are from calculations in our DFT code, another code. On our DFT code's structures for 81 cases, VASP's barriers and energies differed from that code's by a mean 0.016 eV in r²SCAN+rVV10 (1.4% of their mean size), by 0.009 eV or less in HSE06-D3(BJ) and RPBE (under 1%), and by 0.031 eV in rev-vdW-DF2 (3%). In the 38 quickest of 64 cases that were repeated whole, r²SCAN+rVV10's values differed by a median 0.013 eV (1%). But three of those searches ended with another path or site, and had values up to fourfold, or 1.5 eV, apart. RPBE has no dispersion term, so can put a state that dispersion binds, as it does a large adsorbed molecule, far too high. The methods' agreement is therefore also counted without it."}, {"for": ["α-cristobalite SiO₂(101) with 4.9 single silanols per nm²", "β-Si₃N₄(0001) with 6.0 NH₂ and 6.0 NH per nm²"], "about": "Plane-wave PAW DFT on slabs in VASP 6.6.1, with no zero-point terms. A learned potential proposed the structures, r²SCAN+rVV10 converged them, and any other method is a single point on those. This sort of step missed our check against measurements. Against 4 measured apparent activation energies, of silanes with silica's OH and of water with Al–CH₃, with zero-point terms added, r²SCAN+rVV10 was off by 0.27 eV on average (31% of their mean size), and too low in 2. On the same structures the error was 0.26 eV (30%) in HSE06-D3(BJ), 0.28 eV (33%) in rev-vdW-DF2, 0.48 eV (56%) in RPBE. Of 5 differences over 0.3 eV between those cases, r²SCAN+rVV10 had the right sign in 3, and was off by 0.45 eV (55%) on average. One reference was measured in supercritical CO₂, and one is our slope through two measured rates. No barrier of a metal precursor, or on a nitride, was checked. As a rough test of energies, one molecule's ligand exchanges in r²SCAN+rVV10 released this share of a whole cycle's measured heat, which includes the film's condensation: 72% for Al₂O₃. These checks, and any counts of repeated searches, are from calculations in our DFT code, another code. On our DFT code's structures for 81 cases, VASP's barriers and energies differed from that code's by a mean 0.016 eV in r²SCAN+rVV10 (1.4% of their mean size), by 0.009 eV or less in HSE06-D3(BJ) and RPBE (under 1%), and by 0.031 eV in rev-vdW-DF2 (3%). In the 38 quickest of 64 cases that were repeated whole, r²SCAN+rVV10's values differed by a median 0.013 eV (1%). But three of those searches ended with another path or site, and had values up to fourfold, or 1.5 eV, apart. RPBE has no dispersion term, so can put a state that dispersion binds, as it does a large adsorbed molecule, far too high. The methods' agreement is therefore also counted without it. A value “on a cluster” is a hybrid's on the slab, corrected to the named method on a cluster that is cut from it, and so isn't independent of that hybrid's."}], "members": [{"member": "Si(100)-(2×1), with one H on each dimer atom", "r²SCAN+rVV10": 0.88, "CCSD(T) on a cluster": 1.26, "HSE06-D3(BJ)": 1.0, "rev-vdW-DF2": 0.89, "RPBE": 0.8, "ωB97M-V on a cluster": 1.31}, {"member": "hydroxylated monoclinic HfO₂(-111), with 2.3 terminal OH and 2.3 bridging OH per nm²", "r²SCAN+rVV10": 0.89, "HSE06-D3(BJ)": 0.97, "rev-vdW-DF2": 0.77, "RPBE": 0.62}, {"member": "hydroxylated α-Al₂O₃(0001), with 15.3 bridging OH per nm²", "note": "Its own record lists a doubt.", "r²SCAN+rVV10": 0.42, "HSE06-D3(BJ)": 0.47, "rev-vdW-DF2": 0.39, "RPBE": 0.43}, {"member": "α-cristobalite SiO₂(101) with 4.9 single silanols per nm²", "r²SCAN+rVV10": 0.6, "CCSD(T) on a cluster": 0.76, "HSE06-D3(BJ)": 0.69, "rev-vdW-DF2": 0.59, "RPBE": 0.58, "ωB97M-V on a cluster": 0.75}, {"member": "β-Si₃N₄(0001) with 6.0 NH₂ and 6.0 NH per nm²", "r²SCAN+rVV10": 1.14, "CCSD(T) on a cluster": 1.36, "HSE06-D3(BJ)": 1.22, "rev-vdW-DF2": 1.12, "RPBE": 1.39, "ωB97M-V on a cluster": 1.36}], "agreement": {"margin": 0.03, "all methods but CCSD(T) on a cluster and RPBE and ωB97M-V on a cluster": {"on_each_member's_sign": {"agree": 5, "disagree": 0}, "on_each_pair's_order": {"agree": 9, "disagree": 0, "too_close_to_tell": 1}}, "all methods": {"on_each_member's_sign": {"agree": 5, "disagree": 0}, "on_each_pair's_order": {"agree": 9, "disagree": 0, "too_close_to_tell": 1}}, "HSE06-D3(BJ) against r²SCAN+rVV10": {"on_each_member's_sign": {"agree": 5, "disagree": 0}, "on_each_pair's_order": {"agree": 9, "disagree": 0, "too_close_to_tell": 1}, "mean_difference": 0.084, "mean_absolute_difference_as_percent_of_the_mean_size": 10.7, "mean_absolute_difference_in_changes_between_members_as_percent_of_their_mean_size": 8.7}, "rev-vdW-DF2 against r²SCAN+rVV10": {"on_each_member's_sign": {"agree": 5, "disagree": 0}, "on_each_pair's_order": {"agree": 9, "disagree": 0, "too_close_to_tell": 1}, "mean_difference": -0.034, "mean_absolute_difference_as_percent_of_the_mean_size": 4.8, "mean_absolute_difference_in_changes_between_members_as_percent_of_their_mean_size": 16.2}, "RPBE against r²SCAN+rVV10": {"on_each_member's_sign": {"agree": 5, "disagree": 0}, "on_each_pair's_order": {"agree": 9, "disagree": 0, "too_close_to_tell": 1}, "mean_difference": -0.022, "mean_absolute_difference_as_percent_of_the_mean_size": 16.0, "mean_absolute_difference_in_changes_between_members_as_percent_of_their_mean_size": 65.3}, "CCSD(T) on a cluster against r²SCAN+rVV10": {"on_each_member's_sign": {"agree": 3, "disagree": 0}, "on_each_pair's_order": {"agree": 3, "disagree": 0}, "mean_difference": 0.253, "mean_absolute_difference_as_percent_of_the_mean_size": 29.0, "mean_absolute_difference_in_changes_between_members_as_percent_of_their_mean_size": 40.7}, "ωB97M-V on a cluster against r²SCAN+rVV10": {"on_each_member's_sign": {"agree": 3, "disagree": 0}, "on_each_pair's_order": {"agree": 3, "disagree": 0}, "mean_difference": 0.267, "mean_absolute_difference_as_percent_of_the_mean_size": 30.5, "mean_absolute_difference_in_changes_between_members_as_percent_of_their_mean_size": 51.9}}}, {"quantity": "the largest rise on the whole way from the reactants to the products, any desorption included, in eV", "methods_and_checks": [{"for": ["Si(100)-(2×1), with one H on each dimer atom"], "about": "Plane-wave PAW DFT on slabs in VASP 6.6.1, with no zero-point terms. A learned potential proposed the structures, r²SCAN+rVV10 converged them, and any other method is a single point on those. This sort of step hasn't been checked against measurements. Where 17 of our saddles' energies from the gas were set against experiments, mostly for small molecules on silicon and metals, r²SCAN+rVV10 was off by 0.38 eV on average (70% of their mean size), and too low in 16. On the same structures the error was 0.30 eV (55%) in rev-vdW-DF2, 0.28 eV (51%) in RPBE. These checks, and any counts of repeated searches, are from calculations in our DFT code, another code. On our DFT code's structures for 81 cases, VASP's barriers and energies differed from that code's by a mean 0.016 eV in r²SCAN+rVV10 (1.4% of their mean size), by 0.009 eV or less in HSE06-D3(BJ) and RPBE (under 1%), and by 0.031 eV in rev-vdW-DF2 (3%). In the 38 quickest of 64 cases that were repeated whole, r²SCAN+rVV10's values differed by a median 0.013 eV (1%). But three of those searches ended with another path or site, and had values up to fourfold, or 1.5 eV, apart. RPBE has no dispersion term, so can put a state that dispersion binds, as it does a large adsorbed molecule, far too high. The methods' agreement is therefore also counted without it. A value “on a cluster” is a hybrid's on the slab, corrected to the named method on a cluster that is cut from it, and so isn't independent of that hybrid's."}, {"for": ["hydroxylated monoclinic HfO₂(-111), with 2.3 terminal OH and 2.3 bridging OH per nm²", "hydroxylated α-Al₂O₃(0001), with 15.3 bridging OH per nm²"], "about": "Plane-wave PAW DFT on slabs in VASP 6.6.1, with no zero-point terms. A learned potential proposed the structures, r²SCAN+rVV10 converged them, and any other method is a single point on those. This sort of step missed our check against measurements. Against 4 measured apparent activation energies, of silanes with silica's OH and of water with Al–CH₃, with zero-point terms added, r²SCAN+rVV10 was off by 0.27 eV on average (31% of their mean size), and too low in 2. On the same structures the error was 0.26 eV (30%) in HSE06-D3(BJ), 0.28 eV (33%) in rev-vdW-DF2, 0.48 eV (56%) in RPBE. Of 5 differences over 0.3 eV between those cases, r²SCAN+rVV10 had the right sign in 3, and was off by 0.45 eV (55%) on average. One reference was measured in supercritical CO₂, and one is our slope through two measured rates. No barrier of a metal precursor, or on a nitride, was checked. As a rough test of energies, one molecule's ligand exchanges in r²SCAN+rVV10 released this share of a whole cycle's measured heat, which includes the film's condensation: 72% for Al₂O₃. These checks, and any counts of repeated searches, are from calculations in our DFT code, another code. On our DFT code's structures for 81 cases, VASP's barriers and energies differed from that code's by a mean 0.016 eV in r²SCAN+rVV10 (1.4% of their mean size), by 0.009 eV or less in HSE06-D3(BJ) and RPBE (under 1%), and by 0.031 eV in rev-vdW-DF2 (3%). In the 38 quickest of 64 cases that were repeated whole, r²SCAN+rVV10's values differed by a median 0.013 eV (1%). But three of those searches ended with another path or site, and had values up to fourfold, or 1.5 eV, apart. RPBE has no dispersion term, so can put a state that dispersion binds, as it does a large adsorbed molecule, far too high. The methods' agreement is therefore also counted without it."}, {"for": ["α-cristobalite SiO₂(101) with 4.9 single silanols per nm²", "β-Si₃N₄(0001) with 6.0 NH₂ and 6.0 NH per nm²"], "about": "Plane-wave PAW DFT on slabs in VASP 6.6.1, with no zero-point terms. A learned potential proposed the structures, r²SCAN+rVV10 converged them, and any other method is a single point on those. This sort of step missed our check against measurements. Against 4 measured apparent activation energies, of silanes with silica's OH and of water with Al–CH₃, with zero-point terms added, r²SCAN+rVV10 was off by 0.27 eV on average (31% of their mean size), and too low in 2. On the same structures the error was 0.26 eV (30%) in HSE06-D3(BJ), 0.28 eV (33%) in rev-vdW-DF2, 0.48 eV (56%) in RPBE. Of 5 differences over 0.3 eV between those cases, r²SCAN+rVV10 had the right sign in 3, and was off by 0.45 eV (55%) on average. One reference was measured in supercritical CO₂, and one is our slope through two measured rates. No barrier of a metal precursor, or on a nitride, was checked. As a rough test of energies, one molecule's ligand exchanges in r²SCAN+rVV10 released this share of a whole cycle's measured heat, which includes the film's condensation: 72% for Al₂O₃. These checks, and any counts of repeated searches, are from calculations in our DFT code, another code. On our DFT code's structures for 81 cases, VASP's barriers and energies differed from that code's by a mean 0.016 eV in r²SCAN+rVV10 (1.4% of their mean size), by 0.009 eV or less in HSE06-D3(BJ) and RPBE (under 1%), and by 0.031 eV in rev-vdW-DF2 (3%). In the 38 quickest of 64 cases that were repeated whole, r²SCAN+rVV10's values differed by a median 0.013 eV (1%). But three of those searches ended with another path or site, and had values up to fourfold, or 1.5 eV, apart. RPBE has no dispersion term, so can put a state that dispersion binds, as it does a large adsorbed molecule, far too high. The methods' agreement is therefore also counted without it. A value “on a cluster” is a hybrid's on the slab, corrected to the named method on a cluster that is cut from it, and so isn't independent of that hybrid's."}], "members": [{"member": "Si(100)-(2×1), with one H on each dimer atom", "r²SCAN+rVV10": 0.88, "CCSD(T) on a cluster": 1.26, "HSE06-D3(BJ)": 1.0, "rev-vdW-DF2": 0.89, "RPBE": 1.02, "ωB97M-V on a cluster": 1.31}, {"member": "hydroxylated monoclinic HfO₂(-111), with 2.3 terminal OH and 2.3 bridging OH per nm²", "r²SCAN+rVV10": 0.89, "HSE06-D3(BJ)": 0.97, "rev-vdW-DF2": 0.77, "RPBE": 0.62}, {"member": "hydroxylated α-Al₂O₃(0001), with 15.3 bridging OH per nm²", "note": "Its own record lists a doubt.", "r²SCAN+rVV10": 0.42, "HSE06-D3(BJ)": 0.47, "rev-vdW-DF2": 0.39, "RPBE": 0.43}, {"member": "α-cristobalite SiO₂(101) with 4.9 single silanols per nm²", "r²SCAN+rVV10": 0.6, "CCSD(T) on a cluster": 0.76, "HSE06-D3(BJ)": 0.69, "rev-vdW-DF2": 0.59, "RPBE": 0.58, "ωB97M-V on a cluster": 0.75}, {"member": "β-Si₃N₄(0001) with 6.0 NH₂ and 6.0 NH per nm²", "r²SCAN+rVV10": 1.14, "CCSD(T) on a cluster": 1.36, "HSE06-D3(BJ)": 1.22, "rev-vdW-DF2": 1.12, "RPBE": 1.39, "ωB97M-V on a cluster": 1.36}], "agreement": {"margin": 0.03, "all methods but CCSD(T) on a cluster and RPBE and ωB97M-V on a cluster": {"on_each_member's_sign": {"agree": 5, "disagree": 0}, "on_each_pair's_order": {"agree": 9, "disagree": 0, "too_close_to_tell": 1}}, "all methods": {"on_each_member's_sign": {"agree": 5, "disagree": 0}, "on_each_pair's_order": {"agree": 9, "disagree": 0, "too_close_to_tell": 1}}, "HSE06-D3(BJ) against r²SCAN+rVV10": {"on_each_member's_sign": {"agree": 5, "disagree": 0}, "on_each_pair's_order": {"agree": 9, "disagree": 0, "too_close_to_tell": 1}, "mean_difference": 0.084, "mean_absolute_difference_as_percent_of_the_mean_size": 10.7, "mean_absolute_difference_in_changes_between_members_as_percent_of_their_mean_size": 8.7}, "rev-vdW-DF2 against r²SCAN+rVV10": {"on_each_member's_sign": {"agree": 5, "disagree": 0}, "on_each_pair's_order": {"agree": 9, "disagree": 0, "too_close_to_tell": 1}, "mean_difference": -0.034, "mean_absolute_difference_as_percent_of_the_mean_size": 4.8, "mean_absolute_difference_in_changes_between_members_as_percent_of_their_mean_size": 16.2}, "RPBE against r²SCAN+rVV10": {"on_each_member's_sign": {"agree": 5, "disagree": 0}, "on_each_pair's_order": {"agree": 9, "disagree": 0, "too_close_to_tell": 1}, "mean_difference": 0.022, "mean_absolute_difference_as_percent_of_the_mean_size": 17.6, "mean_absolute_difference_in_changes_between_members_as_percent_of_their_mean_size": 69.4}, "CCSD(T) on a cluster against r²SCAN+rVV10": {"on_each_member's_sign": {"agree": 3, "disagree": 0}, "on_each_pair's_order": {"agree": 3, "disagree": 0}, "mean_difference": 0.253, "mean_absolute_difference_as_percent_of_the_mean_size": 29.0, "mean_absolute_difference_in_changes_between_members_as_percent_of_their_mean_size": 40.7}, "ωB97M-V on a cluster against r²SCAN+rVV10": {"on_each_member's_sign": {"agree": 3, "disagree": 0}, "on_each_pair's_order": {"agree": 3, "disagree": 0}, "mean_difference": 0.267, "mean_absolute_difference_as_percent_of_the_mean_size": 30.5, "mean_absolute_difference_in_changes_between_members_as_percent_of_their_mean_size": 51.9}}}, {"quantity": "the saddle's energy from the gas, in eV", "methods_and_checks": [{"for": ["Si(100)-(2×1), with one H on each dimer atom"], "about": "Plane-wave PAW DFT on slabs in VASP 6.6.1, with no zero-point terms. A learned potential proposed the structures, r²SCAN+rVV10 converged them, and any other method is a single point on those. This sort of step hasn't been checked against measurements. Where 17 of our saddles' energies from the gas were set against experiments, mostly for small molecules on silicon and metals, r²SCAN+rVV10 was off by 0.38 eV on average (70% of their mean size), and too low in 16. On the same structures the error was 0.30 eV (55%) in rev-vdW-DF2, 0.28 eV (51%) in RPBE. These checks, and any counts of repeated searches, are from calculations in our DFT code, another code. On our DFT code's structures for 81 cases, VASP's barriers and energies differed from that code's by a mean 0.016 eV in r²SCAN+rVV10 (1.4% of their mean size), by 0.009 eV or less in HSE06-D3(BJ) and RPBE (under 1%), and by 0.031 eV in rev-vdW-DF2 (3%). In the 38 quickest of 64 cases that were repeated whole, r²SCAN+rVV10's values differed by a median 0.013 eV (1%). But three of those searches ended with another path or site, and had values up to fourfold, or 1.5 eV, apart. RPBE has no dispersion term, so can put a state that dispersion binds, as it does a large adsorbed molecule, far too high. The methods' agreement is therefore also counted without it. A value “on a cluster” is a hybrid's on the slab, corrected to the named method on a cluster that is cut from it, and so isn't independent of that hybrid's."}, {"for": ["hydroxylated monoclinic HfO₂(-111), with 2.3 terminal OH and 2.3 bridging OH per nm²", "hydroxylated α-Al₂O₃(0001), with 15.3 bridging OH per nm²"], "about": "Plane-wave PAW DFT on slabs in VASP 6.6.1, with no zero-point terms. A learned potential proposed the structures, r²SCAN+rVV10 converged them, and any other method is a single point on those. This sort of step missed our check against measurements. Against 4 measured apparent activation energies, of silanes with silica's OH and of water with Al–CH₃, with zero-point terms added, r²SCAN+rVV10 was off by 0.27 eV on average (31% of their mean size), and too low in 2. On the same structures the error was 0.26 eV (30%) in HSE06-D3(BJ), 0.28 eV (33%) in rev-vdW-DF2, 0.48 eV (56%) in RPBE. Of 5 differences over 0.3 eV between those cases, r²SCAN+rVV10 had the right sign in 3, and was off by 0.45 eV (55%) on average. One reference was measured in supercritical CO₂, and one is our slope through two measured rates. No barrier of a metal precursor, or on a nitride, was checked. As a rough test of energies, one molecule's ligand exchanges in r²SCAN+rVV10 released this share of a whole cycle's measured heat, which includes the film's condensation: 72% for Al₂O₃. These checks, and any counts of repeated searches, are from calculations in our DFT code, another code. On our DFT code's structures for 81 cases, VASP's barriers and energies differed from that code's by a mean 0.016 eV in r²SCAN+rVV10 (1.4% of their mean size), by 0.009 eV or less in HSE06-D3(BJ) and RPBE (under 1%), and by 0.031 eV in rev-vdW-DF2 (3%). In the 38 quickest of 64 cases that were repeated whole, r²SCAN+rVV10's values differed by a median 0.013 eV (1%). But three of those searches ended with another path or site, and had values up to fourfold, or 1.5 eV, apart. RPBE has no dispersion term, so can put a state that dispersion binds, as it does a large adsorbed molecule, far too high. The methods' agreement is therefore also counted without it."}, {"for": ["α-cristobalite SiO₂(101) with 4.9 single silanols per nm²", "β-Si₃N₄(0001) with 6.0 NH₂ and 6.0 NH per nm²"], "about": "Plane-wave PAW DFT on slabs in VASP 6.6.1, with no zero-point terms. A learned potential proposed the structures, r²SCAN+rVV10 converged them, and any other method is a single point on those. This sort of step missed our check against measurements. Against 4 measured apparent activation energies, of silanes with silica's OH and of water with Al–CH₃, with zero-point terms added, r²SCAN+rVV10 was off by 0.27 eV on average (31% of their mean size), and too low in 2. On the same structures the error was 0.26 eV (30%) in HSE06-D3(BJ), 0.28 eV (33%) in rev-vdW-DF2, 0.48 eV (56%) in RPBE. Of 5 differences over 0.3 eV between those cases, r²SCAN+rVV10 had the right sign in 3, and was off by 0.45 eV (55%) on average. One reference was measured in supercritical CO₂, and one is our slope through two measured rates. No barrier of a metal precursor, or on a nitride, was checked. As a rough test of energies, one molecule's ligand exchanges in r²SCAN+rVV10 released this share of a whole cycle's measured heat, which includes the film's condensation: 72% for Al₂O₃. These checks, and any counts of repeated searches, are from calculations in our DFT code, another code. On our DFT code's structures for 81 cases, VASP's barriers and energies differed from that code's by a mean 0.016 eV in r²SCAN+rVV10 (1.4% of their mean size), by 0.009 eV or less in HSE06-D3(BJ) and RPBE (under 1%), and by 0.031 eV in rev-vdW-DF2 (3%). In the 38 quickest of 64 cases that were repeated whole, r²SCAN+rVV10's values differed by a median 0.013 eV (1%). But three of those searches ended with another path or site, and had values up to fourfold, or 1.5 eV, apart. RPBE has no dispersion term, so can put a state that dispersion binds, as it does a large adsorbed molecule, far too high. The methods' agreement is therefore also counted without it. A value “on a cluster” is a hybrid's on the slab, corrected to the named method on a cluster that is cut from it, and so isn't independent of that hybrid's."}], "members": [{"member": "Si(100)-(2×1), with one H on each dimer atom", "r²SCAN+rVV10": 0.17, "CCSD(T) on a cluster": 0.45, "HSE06-D3(BJ)": 0.1, "rev-vdW-DF2": 0.18, "RPBE": 1.02, "ωB97M-V on a cluster": 0.46}, {"member": "hydroxylated monoclinic HfO₂(-111), with 2.3 terminal OH and 2.3 bridging OH per nm²", "r²SCAN+rVV10": -1.88, "HSE06-D3(BJ)": -1.85, "rev-vdW-DF2": -1.54, "RPBE": -0.51}, {"member": "hydroxylated α-Al₂O₃(0001), with 15.3 bridging OH per nm²", "note": "Its own record lists a doubt.", "r²SCAN+rVV10": -1.5, "HSE06-D3(BJ)": -1.48, "rev-vdW-DF2": -1.32, "RPBE": -0.29}, {"member": "α-cristobalite SiO₂(101) with 4.9 single silanols per nm²", "r²SCAN+rVV10": -0.76, "CCSD(T) on a cluster": -0.58, "HSE06-D3(BJ)": -0.68, "rev-vdW-DF2": -0.6, "RPBE": -0.02, "ωB97M-V on a cluster": -0.59}, {"member": "β-Si₃N₄(0001) with 6.0 NH₂ and 6.0 NH per nm²", "r²SCAN+rVV10": -0.52, "CCSD(T) on a cluster": -0.32, "HSE06-D3(BJ)": -0.5, "rev-vdW-DF2": -0.37, "RPBE": 0.6, "ωB97M-V on a cluster": -0.27}], "agreement": {"margin": 0.03, "all methods but CCSD(T) on a cluster and RPBE and ωB97M-V on a cluster": {"on_each_member's_sign": {"agree": 5, "disagree": 0}, "on_each_pair's_order": {"agree": 10, "disagree": 0}}, "all methods": {"on_each_member's_sign": {"agree": 3, "disagree": 1, "too_close_to_tell": 1}, "on_each_pair's_order": {"agree": 10, "disagree": 0}}, "HSE06-D3(BJ) against r²SCAN+rVV10": {"on_each_member's_sign": {"agree": 5, "disagree": 0}, "on_each_pair's_order": {"agree": 10, "disagree": 0}, "mean_difference": 0.016, "mean_absolute_difference_as_percent_of_the_mean_size": 4.6, "mean_absolute_difference_in_changes_between_members_as_percent_of_their_mean_size": 6.1}, "rev-vdW-DF2 against r²SCAN+rVV10": {"on_each_member's_sign": {"agree": 5, "disagree": 0}, "on_each_pair's_order": {"agree": 10, "disagree": 0}, "mean_difference": 0.168, "mean_absolute_difference_as_percent_of_the_mean_size": 17.4, "mean_absolute_difference_in_changes_between_members_as_percent_of_their_mean_size": 13.6}, "RPBE against r²SCAN+rVV10": {"on_each_member's_sign": {"agree": 3, "disagree": 1, "too_close_to_tell": 1}, "on_each_pair's_order": {"agree": 10, "disagree": 0}, "mean_difference": 1.06, "mean_absolute_difference_as_percent_of_the_mean_size": 109.5, "mean_absolute_difference_in_changes_between_members_as_percent_of_their_mean_size": 31.9}, "CCSD(T) on a cluster against r²SCAN+rVV10": {"on_each_member's_sign": {"agree": 3, "disagree": 0}, "on_each_pair's_order": {"agree": 3, "disagree": 0}, "mean_difference": 0.22, "mean_absolute_difference_as_percent_of_the_mean_size": 45.5, "mean_absolute_difference_in_changes_between_members_as_percent_of_their_mean_size": 10.8}, "ωB97M-V on a cluster against r²SCAN+rVV10": {"on_each_member's_sign": {"agree": 3, "disagree": 0}, "on_each_pair's_order": {"agree": 3, "disagree": 0}, "mean_difference": 0.237, "mean_absolute_difference_as_percent_of_the_mean_size": 49.0, "mean_absolute_difference_in_changes_between_members_as_percent_of_their_mean_size": 12.9}}}, {"quantity": "the adsorption energy, in eV", "methods_and_checks": [{"for": ["Si(100)-(2×1), with one H on each dimer atom"], "about": "Plane-wave PAW DFT on slabs in VASP 6.6.1, with no zero-point terms. A learned potential proposed the structures, r²SCAN+rVV10 converged them, and any other method is a single point on those. This sort of step hasn't been checked against measurements. Where 17 of our saddles' energies from the gas were set against experiments, mostly for small molecules on silicon and metals, r²SCAN+rVV10 was off by 0.38 eV on average (70% of their mean size), and too low in 16. On the same structures the error was 0.30 eV (55%) in rev-vdW-DF2, 0.28 eV (51%) in RPBE. These checks, and any counts of repeated searches, are from calculations in our DFT code, another code. On our DFT code's structures for 81 cases, VASP's barriers and energies differed from that code's by a mean 0.016 eV in r²SCAN+rVV10 (1.4% of their mean size), by 0.009 eV or less in HSE06-D3(BJ) and RPBE (under 1%), and by 0.031 eV in rev-vdW-DF2 (3%). In the 38 quickest of 64 cases that were repeated whole, r²SCAN+rVV10's values differed by a median 0.013 eV (1%). But three of those searches ended with another path or site, and had values up to fourfold, or 1.5 eV, apart. RPBE has no dispersion term, so can put a state that dispersion binds, as it does a large adsorbed molecule, far too high. The methods' agreement is therefore also counted without it. A value “on a cluster” is a hybrid's on the slab, corrected to the named method on a cluster that is cut from it, and so isn't independent of that hybrid's."}, {"for": ["hydroxylated monoclinic HfO₂(-111), with 2.3 terminal OH and 2.3 bridging OH per nm²", "hydroxylated α-Al₂O₃(0001), with 15.3 bridging OH per nm²"], "about": "Plane-wave PAW DFT on slabs in VASP 6.6.1, with no zero-point terms. A learned potential proposed the structures, r²SCAN+rVV10 converged them, and any other method is a single point on those. This sort of step missed our check against measurements. Against 4 measured apparent activation energies, of silanes with silica's OH and of water with Al–CH₃, with zero-point terms added, r²SCAN+rVV10 was off by 0.27 eV on average (31% of their mean size), and too low in 2. On the same structures the error was 0.26 eV (30%) in HSE06-D3(BJ), 0.28 eV (33%) in rev-vdW-DF2, 0.48 eV (56%) in RPBE. Of 5 differences over 0.3 eV between those cases, r²SCAN+rVV10 had the right sign in 3, and was off by 0.45 eV (55%) on average. One reference was measured in supercritical CO₂, and one is our slope through two measured rates. No barrier of a metal precursor, or on a nitride, was checked. As a rough test of energies, one molecule's ligand exchanges in r²SCAN+rVV10 released this share of a whole cycle's measured heat, which includes the film's condensation: 72% for Al₂O₃. These checks, and any counts of repeated searches, are from calculations in our DFT code, another code. On our DFT code's structures for 81 cases, VASP's barriers and energies differed from that code's by a mean 0.016 eV in r²SCAN+rVV10 (1.4% of their mean size), by 0.009 eV or less in HSE06-D3(BJ) and RPBE (under 1%), and by 0.031 eV in rev-vdW-DF2 (3%). In the 38 quickest of 64 cases that were repeated whole, r²SCAN+rVV10's values differed by a median 0.013 eV (1%). But three of those searches ended with another path or site, and had values up to fourfold, or 1.5 eV, apart. RPBE has no dispersion term, so can put a state that dispersion binds, as it does a large adsorbed molecule, far too high. The methods' agreement is therefore also counted without it."}, {"for": ["α-cristobalite SiO₂(101) with 4.9 single silanols per nm²", "β-Si₃N₄(0001) with 6.0 NH₂ and 6.0 NH per nm²"], "about": "Plane-wave PAW DFT on slabs in VASP 6.6.1, with no zero-point terms. A learned potential proposed the structures, r²SCAN+rVV10 converged them, and any other method is a single point on those. This sort of step missed our check against measurements. Against 4 measured apparent activation energies, of silanes with silica's OH and of water with Al–CH₃, with zero-point terms added, r²SCAN+rVV10 was off by 0.27 eV on average (31% of their mean size), and too low in 2. On the same structures the error was 0.26 eV (30%) in HSE06-D3(BJ), 0.28 eV (33%) in rev-vdW-DF2, 0.48 eV (56%) in RPBE. Of 5 differences over 0.3 eV between those cases, r²SCAN+rVV10 had the right sign in 3, and was off by 0.45 eV (55%) on average. One reference was measured in supercritical CO₂, and one is our slope through two measured rates. No barrier of a metal precursor, or on a nitride, was checked. As a rough test of energies, one molecule's ligand exchanges in r²SCAN+rVV10 released this share of a whole cycle's measured heat, which includes the film's condensation: 72% for Al₂O₃. These checks, and any counts of repeated searches, are from calculations in our DFT code, another code. On our DFT code's structures for 81 cases, VASP's barriers and energies differed from that code's by a mean 0.016 eV in r²SCAN+rVV10 (1.4% of their mean size), by 0.009 eV or less in HSE06-D3(BJ) and RPBE (under 1%), and by 0.031 eV in rev-vdW-DF2 (3%). In the 38 quickest of 64 cases that were repeated whole, r²SCAN+rVV10's values differed by a median 0.013 eV (1%). But three of those searches ended with another path or site, and had values up to fourfold, or 1.5 eV, apart. RPBE has no dispersion term, so can put a state that dispersion binds, as it does a large adsorbed molecule, far too high. The methods' agreement is therefore also counted without it. A value “on a cluster” is a hybrid's on the slab, corrected to the named method on a cluster that is cut from it, and so isn't independent of that hybrid's."}], "members": [{"member": "Si(100)-(2×1), with one H on each dimer atom", "r²SCAN+rVV10": -0.71, "CCSD(T) on a cluster": -0.81, "HSE06-D3(BJ)": -0.9, "rev-vdW-DF2": -0.71, "RPBE": 0.22, "ωB97M-V on a cluster": -0.85}, {"member": "hydroxylated monoclinic HfO₂(-111), with 2.3 terminal OH and 2.3 bridging OH per nm²", "r²SCAN+rVV10": -2.78, "HSE06-D3(BJ)": -2.82, "rev-vdW-DF2": -2.31, "RPBE": -1.13}, {"member": "hydroxylated α-Al₂O₃(0001), with 15.3 bridging OH per nm²", "note": "Its own record lists a doubt.", "r²SCAN+rVV10": -1.92, "HSE06-D3(BJ)": -1.95, "rev-vdW-DF2": -1.72, "RPBE": -0.73}, {"member": "α-cristobalite SiO₂(101) with 4.9 single silanols per nm²", "r²SCAN+rVV10": -1.36, "CCSD(T) on a cluster": -1.34, "HSE06-D3(BJ)": -1.37, "rev-vdW-DF2": -1.19, "RPBE": -0.6, "ωB97M-V on a cluster": -1.34}, {"member": "β-Si₃N₄(0001) with 6.0 NH₂ and 6.0 NH per nm²", "r²SCAN+rVV10": -1.66, "CCSD(T) on a cluster": -1.67, "HSE06-D3(BJ)": -1.71, "rev-vdW-DF2": -1.49, "RPBE": -0.79, "ωB97M-V on a cluster": -1.63}], "agreement": {"margin": 0.03, "all methods but CCSD(T) on a cluster and RPBE and ωB97M-V on a cluster": {"on_each_member's_sign": {"agree": 5, "disagree": 0}, "on_each_pair's_order": {"agree": 10, "disagree": 0}}, "all methods": {"on_each_member's_sign": {"agree": 4, "disagree": 1}, "on_each_pair's_order": {"agree": 9, "disagree": 1}}, "HSE06-D3(BJ) against r²SCAN+rVV10": {"on_each_member's_sign": {"agree": 5, "disagree": 0}, "on_each_pair's_order": {"agree": 10, "disagree": 0}, "mean_difference": -0.064, "mean_absolute_difference_as_percent_of_the_mean_size": 3.8, "mean_absolute_difference_in_changes_between_members_as_percent_of_their_mean_size": 8.1}, "rev-vdW-DF2 against r²SCAN+rVV10": {"on_each_member's_sign": {"agree": 5, "disagree": 0}, "on_each_pair's_order": {"agree": 10, "disagree": 0}, "mean_difference": 0.202, "mean_absolute_difference_as_percent_of_the_mean_size": 12.0, "mean_absolute_difference_in_changes_between_members_as_percent_of_their_mean_size": 20.6}, "RPBE against r²SCAN+rVV10": {"on_each_member's_sign": {"agree": 4, "disagree": 1}, "on_each_pair's_order": {"agree": 9, "disagree": 1}, "mean_difference": 1.08, "mean_absolute_difference_as_percent_of_the_mean_size": 64.1, "mean_absolute_difference_in_changes_between_members_as_percent_of_their_mean_size": 44.7}, "CCSD(T) on a cluster against r²SCAN+rVV10": {"on_each_member's_sign": {"agree": 3, "disagree": 0}, "on_each_pair's_order": {"agree": 3, "disagree": 0}, "mean_difference": -0.03, "mean_absolute_difference_as_percent_of_the_mean_size": 3.5, "mean_absolute_difference_in_changes_between_members_as_percent_of_their_mean_size": 12.6}, "ωB97M-V on a cluster against r²SCAN+rVV10": {"on_each_member's_sign": {"agree": 3, "disagree": 0}, "on_each_pair's_order": {"agree": 3, "disagree": 0}, "mean_difference": -0.03, "mean_absolute_difference_as_percent_of_the_mean_size": 5.1, "mean_absolute_difference_in_changes_between_members_as_percent_of_their_mean_size": 17.9}}}, {"quantity": "the reaction energy, in eV", "methods_and_checks": [{"for": ["Si(100)-(2×1), with one H on each dimer atom"], "about": "Plane-wave PAW DFT on slabs in VASP 6.6.1, with no zero-point terms. A learned potential proposed the structures, r²SCAN+rVV10 converged them, and any other method is a single point on those. This sort of step hasn't been checked against measurements. Where 17 of our saddles' energies from the gas were set against experiments, mostly for small molecules on silicon and metals, r²SCAN+rVV10 was off by 0.38 eV on average (70% of their mean size), and too low in 16. On the same structures the error was 0.30 eV (55%) in rev-vdW-DF2, 0.28 eV (51%) in RPBE. These checks, and any counts of repeated searches, are from calculations in our DFT code, another code. On our DFT code's structures for 81 cases, VASP's barriers and energies differed from that code's by a mean 0.016 eV in r²SCAN+rVV10 (1.4% of their mean size), by 0.009 eV or less in HSE06-D3(BJ) and RPBE (under 1%), and by 0.031 eV in rev-vdW-DF2 (3%). In the 38 quickest of 64 cases that were repeated whole, r²SCAN+rVV10's values differed by a median 0.013 eV (1%). But three of those searches ended with another path or site, and had values up to fourfold, or 1.5 eV, apart. RPBE has no dispersion term, so can put a state that dispersion binds, as it does a large adsorbed molecule, far too high. The methods' agreement is therefore also counted without it. A value “on a cluster” is a hybrid's on the slab, corrected to the named method on a cluster that is cut from it, and so isn't independent of that hybrid's."}, {"for": ["hydroxylated monoclinic HfO₂(-111), with 2.3 terminal OH and 2.3 bridging OH per nm²", "hydroxylated α-Al₂O₃(0001), with 15.3 bridging OH per nm²"], "about": "Plane-wave PAW DFT on slabs in VASP 6.6.1, with no zero-point terms. A learned potential proposed the structures, r²SCAN+rVV10 converged them, and any other method is a single point on those. This sort of step missed our check against measurements. Against 4 measured apparent activation energies, of silanes with silica's OH and of water with Al–CH₃, with zero-point terms added, r²SCAN+rVV10 was off by 0.27 eV on average (31% of their mean size), and too low in 2. On the same structures the error was 0.26 eV (30%) in HSE06-D3(BJ), 0.28 eV (33%) in rev-vdW-DF2, 0.48 eV (56%) in RPBE. Of 5 differences over 0.3 eV between those cases, r²SCAN+rVV10 had the right sign in 3, and was off by 0.45 eV (55%) on average. One reference was measured in supercritical CO₂, and one is our slope through two measured rates. No barrier of a metal precursor, or on a nitride, was checked. As a rough test of energies, one molecule's ligand exchanges in r²SCAN+rVV10 released this share of a whole cycle's measured heat, which includes the film's condensation: 72% for Al₂O₃. These checks, and any counts of repeated searches, are from calculations in our DFT code, another code. On our DFT code's structures for 81 cases, VASP's barriers and energies differed from that code's by a mean 0.016 eV in r²SCAN+rVV10 (1.4% of their mean size), by 0.009 eV or less in HSE06-D3(BJ) and RPBE (under 1%), and by 0.031 eV in rev-vdW-DF2 (3%). In the 38 quickest of 64 cases that were repeated whole, r²SCAN+rVV10's values differed by a median 0.013 eV (1%). But three of those searches ended with another path or site, and had values up to fourfold, or 1.5 eV, apart. RPBE has no dispersion term, so can put a state that dispersion binds, as it does a large adsorbed molecule, far too high. The methods' agreement is therefore also counted without it."}, {"for": ["α-cristobalite SiO₂(101) with 4.9 single silanols per nm²", "β-Si₃N₄(0001) with 6.0 NH₂ and 6.0 NH per nm²"], "about": "Plane-wave PAW DFT on slabs in VASP 6.6.1, with no zero-point terms. A learned potential proposed the structures, r²SCAN+rVV10 converged them, and any other method is a single point on those. This sort of step missed our check against measurements. Against 4 measured apparent activation energies, of silanes with silica's OH and of water with Al–CH₃, with zero-point terms added, r²SCAN+rVV10 was off by 0.27 eV on average (31% of their mean size), and too low in 2. On the same structures the error was 0.26 eV (30%) in HSE06-D3(BJ), 0.28 eV (33%) in rev-vdW-DF2, 0.48 eV (56%) in RPBE. Of 5 differences over 0.3 eV between those cases, r²SCAN+rVV10 had the right sign in 3, and was off by 0.45 eV (55%) on average. One reference was measured in supercritical CO₂, and one is our slope through two measured rates. No barrier of a metal precursor, or on a nitride, was checked. As a rough test of energies, one molecule's ligand exchanges in r²SCAN+rVV10 released this share of a whole cycle's measured heat, which includes the film's condensation: 72% for Al₂O₃. These checks, and any counts of repeated searches, are from calculations in our DFT code, another code. On our DFT code's structures for 81 cases, VASP's barriers and energies differed from that code's by a mean 0.016 eV in r²SCAN+rVV10 (1.4% of their mean size), by 0.009 eV or less in HSE06-D3(BJ) and RPBE (under 1%), and by 0.031 eV in rev-vdW-DF2 (3%). In the 38 quickest of 64 cases that were repeated whole, r²SCAN+rVV10's values differed by a median 0.013 eV (1%). But three of those searches ended with another path or site, and had values up to fourfold, or 1.5 eV, apart. RPBE has no dispersion term, so can put a state that dispersion binds, as it does a large adsorbed molecule, far too high. The methods' agreement is therefore also counted without it. A value “on a cluster” is a hybrid's on the slab, corrected to the named method on a cluster that is cut from it, and so isn't independent of that hybrid's."}], "members": [{"member": "Si(100)-(2×1), with one H on each dimer atom", "r²SCAN+rVV10": -0.48, "CCSD(T) on a cluster": -0.5, "HSE06-D3(BJ)": -0.6, "rev-vdW-DF2": -0.54, "RPBE": -0.01, "ωB97M-V on a cluster": -0.41}, {"member": "hydroxylated monoclinic HfO₂(-111), with 2.3 terminal OH and 2.3 bridging OH per nm²", "r²SCAN+rVV10": -3.18, "HSE06-D3(BJ)": -3.1, "rev-vdW-DF2": -2.88, "RPBE": -2.11}, {"member": "hydroxylated α-Al₂O₃(0001), with 15.3 bridging OH per nm²", "note": "Its own record lists a doubt.", "r²SCAN+rVV10": -2.47, "HSE06-D3(BJ)": -2.45, "rev-vdW-DF2": -2.29, "RPBE": -1.43}, {"member": "α-cristobalite SiO₂(101) with 4.9 single silanols per nm²", "r²SCAN+rVV10": -2.54, "HSE06-D3(BJ)": -2.37, "rev-vdW-DF2": -2.33, "RPBE": -1.64}, {"member": "β-Si₃N₄(0001) with 6.0 NH₂ and 6.0 NH per nm²", "note": "In RPBE another of its products lies lower.", "r²SCAN+rVV10": -1.58, "HSE06-D3(BJ)": -1.56, "rev-vdW-DF2": -1.41, "RPBE": -0.37}], "agreement": {"margin": 0.03, "all methods but CCSD(T) on a cluster and RPBE and ωB97M-V on a cluster": {"on_each_member's_sign": {"agree": 5, "disagree": 0}, "on_each_pair's_order": {"agree": 9, "disagree": 1}}, "all methods": {"on_each_member's_sign": {"agree": 4, "disagree": 0, "too_close_to_tell": 1}, "on_each_pair's_order": {"agree": 9, "disagree": 1}}, "HSE06-D3(BJ) against r²SCAN+rVV10": {"on_each_member's_sign": {"agree": 5, "disagree": 0}, "on_each_pair's_order": {"agree": 9, "disagree": 1}, "mean_difference": 0.034, "mean_absolute_difference_as_percent_of_the_mean_size": 4.0, "mean_absolute_difference_in_changes_between_members_as_percent_of_their_mean_size": 10.1}, "rev-vdW-DF2 against r²SCAN+rVV10": {"on_each_member's_sign": {"agree": 5, "disagree": 0}, "on_each_pair's_order": {"agree": 10, "disagree": 0}, "mean_difference": 0.16, "mean_absolute_difference_as_percent_of_the_mean_size": 9.0, "mean_absolute_difference_in_changes_between_members_as_percent_of_their_mean_size": 11.9}, "RPBE against r²SCAN+rVV10": {"on_each_member's_sign": {"agree": 4, "disagree": 0, "too_close_to_tell": 1}, "on_each_pair's_order": {"agree": 10, "disagree": 0}, "mean_difference": 0.938, "mean_absolute_difference_as_percent_of_the_mean_size": 45.8, "mean_absolute_difference_in_changes_between_members_as_percent_of_their_mean_size": 25.9}}}]}